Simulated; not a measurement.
{"formula": "Ag2GaBO4", "space_group": "I-4", "property": "point defect", "of": {"defect": "B vacancy"}, "method": {"name": "r²SCAN supercell at one k-point, searched from several starting structures in PBEsol, corrected for its size, and set against HSE06's band edges", "program": "VASP 6.6.1, with our DFT code for the band edges and the permittivity, and pydefect 0.10.1 for the correction", "known_error": "This sort of defect wasn't checked systematically, but donors' levels deeper than 0.1 eV were 0.4 eV from measured ones on average, and anion vacancies' 0.6 eV; formation energies were 0.5 eV off for Schottky and Frenkel pairs, nearly all in halides, and a like calculation of neutral oxygen vacancies was 0.8 eV off."}, "notes": ["Charges from +1 to −3 were calculated, in a supercell of 64 atoms whose images lie 9.8 Å apart. There, at one mean-value k-point, away from Γ, VASP relaxed 31 defect structures with PBEsol, and then, with r²SCAN, the best at each charge that the defect held. A relaxation stops, often at its first step in the second functional, once it is predicted to gain under 4 meV more in the first or 8 meV in the second, and that gain is counted. One that runs out of steps may have up to 50 meV left. The size correction (after Kumagai and Oba) uses a static permittivity of 10.7 to 11.7 by axis.", "The remaining notes are on the crystal's structure and ground state.", "r²SCAN puts Cu's and Ag's filled d levels too high, so such a compound's gap is typically 0.8 to 1.5 eV too narrow, and can close."], "caution": "Some of these results are doubtful; see the notes after them.", "structure": {"cell": {"a": 4.894, "c": 7.507}, "sites": [["Ag", "2a", 0, 0, 0], ["Ag", "2c", 0, 0.5, 0.25], ["Ga", "2b", 0, 0, 0.5], ["B", "2d", 0, 0.5, 0.75], ["O", "8g", 0.1277, 0.2842, 0.6385]], "relaxed_in": "r²SCAN", "starting_structure": "a calculated one from the Alexandria database"}, "values": {"host_band_gap_eV": 2.07, "stable_charges": null, "transition_levels": [{"charges": "0/-1", "above_valence_band_eV": null, "below_conduction_band_eV": null}], "formation_energy_with_fermi_level_at_valence_band_top_eV": {"0": null, "-1": null, "-2": 6.58, "-3": 9.34}, "formation_energy_with_fermi_level_in_mid_gap_eV": null, "growth_for_these_energies": {"chemical_potentials_from_elements_at_0_K_eV": {"B": -5.99}, "in_equilibrium_with": ["the phases into which the crystal would decompose, in its place", "solid Ag₃B₅O₉ from the Materials Project", "solid Ag₃O from the Materials Project", "solid AgBO₂ from the Materials Project"]}, "unpaired_electrons": {"0": 1, "-1": 0}}, "ground_state": {"method": "r²SCAN", "program": "our DFT code", "energy_above_hull_meV_per_atom": 77, "magnetic_order": "none"}, "notes_on_the_results": {"notes": ["Aligned by the mean electrostatic potential, HSE06's valence-band top lies 0.89 eV below r²SCAN's, and its conduction-band bottom 0.32 eV above r²SCAN's, whose gap is 0.87 eV with the supercell's settings. Unless it is said below, a deep level stays put while those edges move, so its depth changes by that edge's shift.", "It isn't known whether the defect can turn positive.", "At a charge of −1, its 4 nearest O (at first 1.49 Å away) move about 0.3 Å outwards. At a charge of 0, with one unpaired electron and 63% of the atoms' spin on one O and two Ag, its 4 nearest O (at first 1.49 Å away) move about 0.3 Å outwards.", "At a charge of +1 it or the atoms near it can rearrange, but the best such structure that was found seems to miss being stable by 0.04 eV (which isn't settled) where it comes nearest: one O atom nearby moves 1.0 Å, and then has 1 O at 1.47 Å, while 3 other O atoms move 0.6 to 0.8 Å.", "By these energies the crystal can't form from O₂ at 1000 K and 1 bar (−1.10 eV for O), so, of the growths that its competing phases allow, the one that needs the least of that gas is taken, whether or not it is the best. These energies put the crystal 77 meV per atom above its competing phases of other formulas, so it is taken as level with them, which narrows the chemical potentials' range or fixes them.", "The following capture's numbers are only for information, and aren't settled, since the energy of one of its two charges isn't. At a charge of −1 the defect can capture a hole from the valence-band top, which frees 1.50 eV. The energy that the atoms then give to phonons is uncertain, since before they move the captured carrier may lie partly in a band, so it isn't given, and nor is what follows from it. Any error in HSE06's gap passes into these energies. The hole is taken from its band's edge, though by this method it first traps itself in this crystal, by 0.61 eV, which would lower the zero-phonon line by as much.", "At a charge of −1 or above, the vacancy's holes can bond the anions around it in many ways. So further starting structures brought those anions together, or moved one towards the empty site. The most promising new structures, if any, were also relaxed in r²SCAN, and count where it finds them clearly lower. A still lower one isn't ruled out. Not every starting structure settled in the search for a distortion that traps a hole at a charge of −1, so a lower state at a charge of 0 may have been missed.", "This method gives each carrier all of its band edge's move from r²SCAN to HSE06, or none of it, though a carrier may really take a part. Carriers that several atoms near the defect share are given none, which may leave the calculated state too low at a charge of +1, 0 and −1. So the energy at a charge of +1, 0 or −1 turns on that, and isn't settled. That leaves the list of stable charges, the formation energy in mid-gap and the level (0/−1) unsettled.", "These numbers aren't settled, and are only for information. The charges that came out stable are 0 and −1. With the Fermi level at the valence-band top, the formation energy came out at 3.04 eV at a charge of +1, 3.00 eV at 0 and 4.50 eV at −1. Counted from the valence-band top, the runs put the level (0/−1) at 1.50 eV. In mid-gap the formation energy came out at 3.00 eV.", "No growth is in equilibrium with so unstable a crystal. Its own atoms' chemical potentials are on average 0.08 eV higher than those that are used, and one element's may be many times that, which would shift the formation energies, but not the levels.", "The size correction reaches 2.3 eV, so the energy at a charge of −3 is less sure. Only the nearest neighbours are listed, so longer bonds may be left out."]}, "run_times": {"this_property": ["Our DFT code, r²SCAN single point (8 atoms, 5×5×5 k-mesh): 5 s on 4 vCPUs (Intel Xeon 6975P-C).", "Our DFT code, HSE06 single point with band energies (8 atoms, 6×6×6 k-mesh, bands at 2 k-points): 30 s on 16 vCPUs (AMD EPYC).", "Our DFT code, r²SCAN single point with band energies (8 atoms, 6×6×6 k-mesh, bands at 4 k-points): 11 s on 4 vCPUs (Intel Xeon Platinum 8175M).", "Our DFT code, r²SCAN DFPT Γ-point phonons, permittivity and Born charges with their ground state (8 atoms, 245 k-points, further k-points of its own for the field's response): 1.9 min on 4 vCPUs (Intel Xeon 6975P-C).", "pydefect, finite-size charge corrections, 35 runs: 1 to 3 s each on 4 vCPUs, summing to 77 s.", "Its runs, timed or not, include those on the perfect crystal, and any on an element, but not those behind its hull of competing phases."]}}